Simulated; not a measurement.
{"formula": "Sr3ZnPdO6", "space_group": "R-3c", "property": "point defect", "of": {"defect": "Pd vacancy"}, "method": {"name": "r²SCAN supercell at one k-point, searched from several starting structures in PBEsol, corrected for its size, and set against HSE06's band edges", "program": "VASP 6.6.1, with our DFT code for the band edges and the permittivity, and pydefect 0.10.1 for the correction"}, "notes": ["Charges from +4 to −4 were calculated, in a supercell of 66 atoms whose images lie 9.6 Å apart. There, at one mean-value k-point, away from Γ, VASP relaxed 47 defect structures with PBEsol, and then, with r²SCAN, the best at each charge that the defect held. A relaxation stops, often at its first step in the second functional, once it is predicted to gain under 4 meV more in the first or 8 meV in the second, and that gain is counted. One that runs out of steps may have up to 50 meV left. The size correction (after Kumagai and Oba) uses a static permittivity of 13.1 to 14.1 by axis.", "At a charge of −2 or above, the vacancy's holes can bond the anions around it in many ways. So further starting structures brought those anions together, or moved one towards the empty site. The most promising new structures, if any, were also relaxed in r²SCAN, and count where it finds them clearly lower. A still lower one isn't ruled out.", "The remaining notes are on the crystal's structure and ground state.", "The gap of an oxide of Zn, Cd, In or tetravalent Sn in r²SCAN is often half the real one."], "caution": "Some of these results are doubtful; see the notes after them.", "values": {"host_band_gap_eV": 3.83, "stable_charges": [1, 0, -2, -4], "further_charges_may_be_stable": true, "transition_levels": [{"charges": "+1/0", "above_valence_band_eV": 1.13, "below_conduction_band_eV": 2.7}, {"charges": "0/-2", "above_valence_band_eV": 1.42, "below_conduction_band_eV": 2.4}, {"charges": "-2/-4", "above_valence_band_eV": 1.73, "below_conduction_band_eV": 2.1}], "formation_energy_with_fermi_level_at_valence_band_top_eV": {"+2": 4.34, "+1": 4.2, "0": 5.33, "-1": 7.15, "-2": 8.17, "-4": 11.63}, "formation_energy_with_fermi_level_in_mid_gap_eV": 3.98, "growth_for_these_energies": {"favours_the_defect": "most", "chemical_potentials_from_elements_at_0_K_eV": {"Pd": -0.84}, "in_equilibrium_with": ["O₂ gas at 1000 K and 1 bar", "solid Sr₄PdO₆ from the Materials Project", "solid SrZnO₂ from the Materials Project"]}, "opposite_growth": {"chemical_potentials_from_elements_at_0_K_eV": {"Pd": -0.3}, "in_equilibrium_with": ["solid ZnO from the Materials Project", "solid Sr₂PdO₃ from the Materials Project", "solid SrPd₃O₄ from the Materials Project"], "adds_to_formation_energy_eV": 0.54}, "unpaired_electrons": {"+1": 1, "0": 0, "-2": 0, "-4": 0}}, "structure": {"cell": {"a": 9.607, "c": 11.12}, "sites": [["Sr", "18e", 0.3658, 0, 0.25], ["Zn", "6a", 0, 0, 0.25], ["Pd", "6b", 0, 0, 0], ["O", "36f", 0.0211, 0.1731, 0.3871]], "relaxed_in": "r²SCAN", "starting_structure": "a guess, made by putting other elements into another crystal's structure, and relaxing or resizing it with learned potentials"}, "ground_state": {"method": "r²SCAN", "program": "our DFT code", "energy_above_hull_meV_per_atom": 0, "magnetic_order": "none"}, "notes_on_the_results": {"notes": ["Aligned by the mean electrostatic potential, HSE06's valence-band top lies 0.95 eV below r²SCAN's, and its conduction-band bottom 0.44 eV above r²SCAN's, whose gap is 2.43 eV with the supercell's settings. Unless it is said below, a deep level stays put while those edges move, so its depth changes by that edge's shift.", "The level (0/−2) takes more than one electron at once (negative U), and there the charge −1 lies 0.40 eV higher. The level (−2/−4) takes more than one electron at once (negative U), and there the charge −3 lies 0.16 eV higher with its hole self-trapped (and its self-interaction taken out).", "At a charge of −4, one Zn atom nearby moves 1.2 Å towards the site, and then has 3 O at 1.87 Å, while one other Zn atom moves 1.2 Å towards the site. At a charge of −2, one O atom nearby moves 1.7 Å, and then has 1 O at 1.51 Å. At a charge of 0, one O atom nearby moves 1.7 Å, into the empty site, and then has 2 O at 1.49 Å. At a charge of +1, with one unpaired electron and 80% of the atoms' spin on two O, one O atom nearby moves 1.7 Å, into the empty site, and then has 2 O at 1.47 Å.", "At a charge of +2 it or the atoms near it can rearrange, but the best such structure that was found misses being stable by 0.14 eV where it comes nearest: one O atom nearby moves 2.3 Å, into the empty site, and then has 2 O at 1.48 Å, and 5 atoms have between them formed 3 O–O bonds of 1.48 to 1.56 Å.", "At a charge of 0 the defect can capture an electron from the conduction-band bottom, which frees 2.01 eV. Its luminescence isn't settled, since with the atoms held the charge of −1 didn't stay on the defect, so these numbers are only for information. The atoms then rearrange, by 11.1 amu^½ Å in mass-weighted distance, and give 1.74 eV to phonons, so the emission peaks at 0.26 eV. Of that relaxation, 0.04 eV is the correction for the cell's size, mostly for the ions' polarisation beyond it. The motion and its forces are only those within the cell. An atom moves by 1.5 Å or more, so that distance is too long if a like site lies nearer. By the forces that set off that motion, the phonons' mean energy is 21 meV, and so the Huang–Rhys factor is 84. That makes the band 0.45 eV wide at half its height in the cold, and 0.73 eV at 300 K. The two states' parabolas cross 0.01 eV up, which is the classical barrier to capture without light. Any error in HSE06's gap passes into these energies. This capture is at the level (0/−1), 1.82 eV above the valence-band top and 2.01 eV below the conduction-band bottom. That isn't among the levels above, since the state at a charge of −1 misses being stable by 0.40 eV where it comes nearest. In that state, with one unpaired electron and 79% of the atoms' spin on two O, one O atom nearby moves 1.6 Å towards the site, and then has 1 O at 1.45 Å.", "These further numbers aren't settled. A state at a charge of +3 isn't counted, since this method can't put a further, loosely held hole on the same footing as the trapped first one. If it is counted, then by r²SCAN's own states, at +4, +3, +2, +1, 0, −1, −2, −3 and −4, without the trapped one, (+3/+1) lies 0.22 eV above the valence-band top.", "With the Fermi level at the conduction-band bottom, Zn on Pd's site and a distant vacancy of Zn together cost 1.0 eV less, so there this vacancy may turn into such a pair.", "With the Fermi level at the valence-band top, the formation energy is 10.06 eV at a charge of −3. By these runs that charge is never stable.", "O₂ is taken as no richer than at 1000 K and 1 bar, and all else is at 0 K. With the Fermi level less than 0.92 eV below the conduction-band bottom its energy is below zero, so it would form until it had pushed the Fermi level back.", "The size correction reaches 3.2 eV, so the energy at a charge of −4 is less sure. Only the nearest neighbours are listed, so longer bonds may be left out. In such a compound of Pd, HSE06's gap may be too wide as well as too narrow, and the levels' depths err with it. The edges' error also passes into the formation energies of charged states, and of those with a shallow or localised carrier."], "on_the_method": {"known_error": "This sort of defect wasn't checked systematically, but donors' levels deeper than 0.1 eV were 0.4 eV from measured ones on average, and anion vacancies' 0.6 eV; formation energies were 0.5 eV off for Schottky and Frenkel pairs, nearly all in halides, and a like calculation of neutral oxygen vacancies was 0.8 eV off."}}, "run_times": {"this_property": ["Our DFT code, r²SCAN single point (22 atoms, 32 k-points): 18 s on 4 vCPUs (Intel Xeon).", "Our DFT code, HSE06 single point with band energies (22 atoms, 32 k-points, bands at 1 k-point): 82 s on 16 vCPUs (Intel Xeon).", "Our DFT code, r²SCAN single point with band energies (22 atoms, 80 k-points, bands at 4 k-points): 24 s on 4 vCPUs (Intel Xeon).", "Our DFT code, r²SCAN DFPT Γ-point phonons, permittivity and Born charges with their ground state (22 atoms, 54 k-points, further k-points of its own for the field's response): 45 s on 16 vCPUs (AMD EPYC).", "pydefect, finite-size charge corrections, 50 runs: 1 to 4 s each on 4 vCPUs, summing to 1.9 min.", "Its runs, timed or not, include those on the perfect crystal, and any on an element, but not those behind its hull of competing phases."]}}